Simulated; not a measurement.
{"material": "amorphous B₀.₉Pr₀.₁O₁.₅ on GaN", "family": "amorphous insulators on GaN and silicon carbide", "design": {"channel": "GaN", "host": "B", "guest": "Pr", "share": 0.1, "nitrogen": 0}, "what": "one periodic stack of amorphous B₀.₉Pr₀.₁O₁.₅ and GaN(0001), with two interfaces", "formula": "Ga120Pr5B47H18N120O87", "method": "Quenched from the melt with the learned potential PET-MAD, and partly relaxed in r²SCAN (our DFT code) with the channel's inner planes held. The barriers use this stack's line-up, HSE06 edges for the channel, and dielectric-dependent PBE0 edges for the vibrating glass. The channel is two mirrored halves, whose backs are capped with hydrogen and face each other across a gap.", "check_against_measurements": {"summary": "Barriers for holes were compared with 18 photoemission values from three groups, mostly of simple oxides on GaN. A change of insulator within one group's values was 0.63 eV off, against 1.03 eV for predicting no change, but among the metal oxides alone it was hardly better than predicting no change. Barriers for electrons failed the same check (1.6 eV off, no better than no change), and oxynitrides, the interface's own dipole and the other properties are unchecked.", "properties": {"barrier for holes": {"bar": "missed, with an error in a change of 0.63 eV, where 0.5 was allowed and predicting no change gives 1.03", "least_change_taken_as_resolved": "0.65 eV"}}, "failed": {"barrier for electrons": "an error in a change of 1.63 eV, against a bar of 0.50 and 1.60 for predicting no change"}}, "known_limit": "Against 12 measured cases on GaN and SiC, ten of this method's conduction edges were within about 0.8 eV, as often high as low. MgO's was about 3 eV too low, and that of an oxide of Al and Ti 1.5 eV too high. So a change in the barrier for electrons between insulators was no better than predicting none. Where our DFT code holds a lanthanide's 4f shell in the core, it uses pslibrary's PAW files with an added f projector. That projector was set by agreement with VASP, so a repeat in VASP isn't wholly independent.", "caveats": ["The learned potential treated Pr as La. DFT has Pr with its 4f shell in the core, so the edges leave out any 4f levels.", "By our own rule, a cell is partly crystallised if its cations' strongest Bragg peak is over half a perfect crystal's. Glassy ones have 0.15 to 0.4 of it, and some lie between.", "The hybrid's gaps of these glasses can miss those of real films by about 2 eV either way. Silica's is 9.9 eV against a measured 8.9 (Afanas'ev and Stesmans, 2000), and MgO's barriers on GaN are 2.3 eV for holes and 0.1 for electrons, against a measured 1.2 and 2.8 (Supardan and colleagues, 2019)."], "quench_ps": 13.8, "partly_crystallised": false, "strongest_bragg_peak_of_the_cations": 0.127, "barriers_ev": {"electrons": 3.89, "holes": 2.043}, "r2scan_gap_at_one_k_point_ev": 1.763, "largest_force_left_ev_angstrom": 0.264, "structure_from_learned_potential": {"lattice_angstrom": [[9.567, 5.524, 0.0], [-9.567, 5.524, 0.0], [0.0, 0.0, 46.721]], "sites_fractional": [["Ga", 0.0007, 0.5018, 0.6001], ["Ga", 0.1617, 0.8346, 0.5995], ["Ga", 0.9968, 0.9937, 0.5994], ["Ga", 0.1642, 0.3322, 0.5995], ["Ga", 0.3342, 0.6732, 0.5988], ["Ga", 0.3337, 0.1704, 0.6007], ["Ga", 0.5005, 0.503, 0.6013], ["Ga", 0.6605, 0.8297, 0.6003], ["Ga", 0.4997, 0.0039, 0.5993], ["Ga", 0.6658, 0.3342, 0.5974], ["Ga", 0.8221, 0.6521, 0.6019], ["Ga", 0.8263, 0.1648, 0.6002], ["N", 0.1665, 0.6703, 0.5864], ["N", 0.3307, 0.0026, 0.5872], ["N", 0.1634, 0.1654, 0.5867], ["N", 0.3303, 0.5015, 0.5871], ["N", 0.5015, 0.8394, 0.5854], ["N", 0.4996, 0.3368, 0.5864], ["N", 0.6645, 0.6655, 0.5868], ["N", 0.8302, 0.998, 0.5881], ["N", 0.6641, 0.1674, 0.5843], ["N", 0.8351, 0.4974, 0.5857], ["N", 0.9893, 0.822, 0.5866], ["N", 0.9979, 0.3312, 0.5879], ["Ga", 0.1668, 0.6674, 0.5448], ["Ga", 0.3333, 0.0007, 0.545], ["Ga", 0.1664, 0.1664, 0.5449], ["Ga", 0.3334, 0.5004, 0.545], ["Ga", 0.5008, 0.8347, 0.5443], ["Ga", 0.4998, 0.334, 0.5447], ["Ga", 0.6667, 0.6663, 0.5452], ["Ga", 0.8326, 0.9995, 0.5454], ["Ga", 0.6663, 0.1666, 0.5438], ["Ga", 0.834, 0.5004, 0.5444], ["Ga", 0.998, 0.8308, 0.545], ["Ga", 0.9996, 0.333, 0.5452], ["N", 0.0, 0.5, 0.5313], ["N", 0.1667, 0.8333, 0.5313], ["N", 0.0, 0.0, 0.5313], ["N", 0.1667, 0.3333, 0.5313], ["N", 0.3333, 0.6667, 0.5313], ["N", 0.3333, 0.1667, 0.5313], ["N", 0.5, 0.5, 0.5313], ["N", 0.6667, 0.8333, 0.5313], ["N", 0.5, 0.0, 0.5313], ["N", 0.6667, 0.3333, 0.5313], ["N", 0.8333, 0.6667, 0.5313], ["N", 0.8333, 0.1667, 0.5313], ["Ga", 0.0, 0.5, 0.4894], ["Ga", 0.1667, 0.8333, 0.4894], ["Ga", 0.0, 0.0, 0.4894], ["Ga", 0.1667, 0.3333, 0.4894], ["Ga", 0.3333, 0.6667, 0.4894], ["Ga", 0.3333, 0.1667, 0.4894], ["Ga", 0.5, 0.5, 0.4894], ["Ga", 0.6667, 0.8333, 0.4894], ["Ga", 0.5, 0.0, 0.4894], ["Ga", 0.6667, 0.3333, 0.4894], ["Ga", 0.8333, 0.6667, 0.4894], ["Ga", 0.8333, 0.1667, 0.4894], ["N", 0.1667, 0.6667, 0.4757], ["N", 0.3333, 1.0, 0.4757], ["N", 0.1667, 0.1667, 0.4757], ["N", 0.3333, 0.5, 0.4757], ["N", 0.5, 0.8333, 0.4757], ["N", 0.5, 0.3333, 0.4757], ["N", 0.6667, 0.6667, 0.4757], ["N", 0.8333, 1.0, 0.4757], ["N", 0.6667, 0.1667, 0.4757], ["N", 0.8333, 0.5, 0.4757], ["N", 0.0, 0.8333, 0.4757], ["N", 1.0, 0.3333, 0.4757], ["Ga", 0.1667, 0.6667, 0.4338], ["Ga", 0.3333, 1.0, 0.4338], ["Ga", 0.1667, 0.1667, 0.4338], ["Ga", 0.3333, 0.5, 0.4338], ["Ga", 0.5, 0.8333, 0.4338], ["Ga", 0.5, 0.3333, 0.4338], ["Ga", 0.6667, 0.6667, 0.4338], ["Ga", 0.8333, 1.0, 0.4338], ["Ga", 0.6667, 0.1667, 0.4338], ["Ga", 0.8333, 0.5, 0.4338], ["Ga", 0.0, 0.8333, 0.4338], ["Ga", 1.0, 0.3333, 0.4338], ["N", 0.0, 0.5, 0.4201], ["N", 0.1667, 0.8333, 0.4201], ["N", 0.0, 0.0, 0.4201], ["N", 0.1667, 0.3333, 0.4201], ["N", 0.3333, 0.6667, 0.4201], ["N", 0.3333, 0.1667, 0.4201], ["N", 0.5, 0.5, 0.4201], ["N", 0.6667, 0.8333, 0.4201], ["N", 0.5, 0.0, 0.4201], ["N", 0.6667, 0.3333, 0.4201], ["N", 0.8333, 0.6667, 0.4201], ["N", 0.8333, 0.1667, 0.4201], ["Ga", 0.0, 0.5, 0.3782], ["Ga", 0.1667, 0.8333, 0.3782], ["Ga", 0.0, 0.0, 0.3782], ["Ga", 0.1667, 0.3333, 0.3782], ["Ga", 0.3333, 0.6667, 0.3782], ["Ga", 0.3333, 0.1667, 0.3782], ["Ga", 0.5, 0.5, 0.3782], ["Ga", 0.6667, 0.8333, 0.3782], ["Ga", 0.5, 0.0, 0.3782], ["Ga", 0.6667, 0.3333, 0.3782], ["Ga", 0.8333, 0.6667, 0.3782], ["Ga", 0.8333, 0.1667, 0.3782], ["N", 0.1667, 0.6667, 0.3645], ["N", 0.3333, 1.0, 0.3645], ["N", 0.1667, 0.1667, 0.3645], ["N", 0.3333, 0.5, 0.3645], ["N", 0.5, 0.8333, 0.3645], ["N", 0.5, 0.3333, 0.3645], ["N", 0.6667, 0.6667, 0.3645], ["N", 0.8333, 1.0, 0.3645], ["N", 0.6667, 0.1667, 0.3645], ["N", 0.8333, 0.5, 0.3645], ["N", 0.0, 0.8333, 0.3645], ["N", 1.0, 0.3333, 0.3645], ["H", 0.3333, 1.0, 0.3427], ["H", 0.1667, 0.1667, 0.3427], ["H", 0.3333, 0.5, 0.3427], ["H", 0.5, 0.8333, 0.3427], ["H", 0.6667, 0.6667, 0.3427], ["H", 0.6667, 0.1667, 0.3427], ["H", 0.8333, 0.5, 0.3427], ["H", 0.0, 0.8333, 0.3427], ["H", 1.0, 0.3333, 0.3427], ["Ga", 0.003, 0.495, 0.9988], ["Ga", 0.1677, 0.8307, 0.0025], ["Ga", 0.9969, 0.9929, 0.9992], ["Ga", 0.1647, 0.333, 0.9998], ["Ga", 0.33, 0.6665, 0.0], ["Ga", 0.3363, 0.1665, 0.9997], ["Ga", 0.5027, 0.4933, 0.9984], ["Ga", 0.6624, 0.8328, 0.0002], ["Ga", 0.5016, 0.997, 0.0004], ["Ga", 0.6713, 0.3295, 0.0008], ["Ga", 0.8357, 0.6676, 0.0015], ["Ga", 0.8336, 0.1652, 0.0008], ["N", 0.163, 0.6611, 0.0149], ["N", 0.3364, 0.0011, 0.0136], ["N", 0.1656, 0.1635, 0.0119], ["N", 0.3378, 0.5002, 0.012], ["N", 0.4962, 0.8301, 0.0148], ["N", 0.5045, 0.331, 0.0141], ["N", 0.6649, 0.6648, 0.0126], ["N", 0.8329, 0.9975, 0.0133], ["N", 0.6656, 0.1624, 0.0146], ["N", 0.8367, 0.4998, 0.0128], ["N", 0.0018, 0.8322, 0.0149], ["N", 0.9986, 0.3298, 0.0148], ["Ga", 0.1659, 0.6652, 0.0559], ["Ga", 0.3345, 0.0008, 0.0555], ["Ga", 0.1663, 0.1662, 0.0547], ["Ga", 0.3344, 0.5004, 0.0546], ["Ga", 0.4993, 0.8329, 0.0558], ["Ga", 0.5008, 0.3333, 0.0555], ["Ga", 0.6657, 0.6661, 0.055], ["Ga", 0.8335, 0.9999, 0.0552], ["Ga", 0.6664, 0.166, 0.0559], ["Ga", 0.8346, 0.4999, 0.0552], ["Ga", 0.0004, 0.8336, 0.0561], ["Ga", 0.9999, 0.3333, 0.0558], ["N", 0.0, 0.5, 0.0693], ["N", 0.1667, 0.8333, 0.0693], ["N", 0.0, 0.0, 0.0693], ["N", 0.1667, 0.3333, 0.0693], ["N", 0.3333, 0.6667, 0.0693], ["N", 0.3333, 0.1667, 0.0693], ["N", 0.5, 0.5, 0.0693], ["N", 0.6667, 0.8333, 0.0693], ["N", 0.5, 0.0, 0.0693], ["N", 0.6667, 0.3333, 0.0693], ["N", 0.8333, 0.6667, 0.0693], ["N", 0.8333, 0.1667, 0.0693], ["Ga", 0.0, 0.5, 0.1112], ["Ga", 0.1667, 0.8333, 0.1112], ["Ga", 0.0, 0.0, 0.1112], ["Ga", 0.1667, 0.3333, 0.1112], ["Ga", 0.3333, 0.6667, 0.1112], ["Ga", 0.3333, 0.1667, 0.1112], ["Ga", 0.5, 0.5, 0.1112], ["Ga", 0.6667, 0.8333, 0.1112], ["Ga", 0.5, 0.0, 0.1112], ["Ga", 0.6667, 0.3333, 0.1112], ["Ga", 0.8333, 0.6667, 0.1112], ["Ga", 0.8333, 0.1667, 0.1112], ["N", 0.1667, 0.6667, 0.1249], ["N", 0.3333, 1.0, 0.1249], ["N", 0.1667, 0.1667, 0.1249], ["N", 0.3333, 0.5, 0.1249], ["N", 0.5, 0.8333, 0.1249], ["N", 0.5, 0.3333, 0.1249], ["N", 0.6667, 0.6667, 0.1249], ["N", 0.8333, 1.0, 0.1249], ["N", 0.6667, 0.1667, 0.1249], ["N", 0.8333, 0.5, 0.1249], ["N", 0.0, 0.8333, 0.1249], ["N", 1.0, 0.3333, 0.1249], ["Ga", 0.1667, 0.6667, 0.1668], ["Ga", 0.3333, 1.0, 0.1668], ["Ga", 0.1667, 0.1667, 0.1668], ["Ga", 0.3333, 0.5, 0.1668], ["Ga", 0.5, 0.8333, 0.1668], ["Ga", 0.5, 0.3333, 0.1668], ["Ga", 0.6667, 0.6667, 0.1668], ["Ga", 0.8333, 1.0, 0.1668], ["Ga", 0.6667, 0.1667, 0.1668], ["Ga", 0.8333, 0.5, 0.1668], ["Ga", 0.0, 0.8333, 0.1668], ["Ga", 1.0, 0.3333, 0.1668], ["N", 0.0, 0.5, 0.1805], ["N", 0.1667, 0.8333, 0.1805], ["N", 0.0, 0.0, 0.1805], ["N", 0.1667, 0.3333, 0.1805], ["N", 0.3333, 0.6667, 0.1805], ["N", 0.3333, 0.1667, 0.1805], ["N", 0.5, 0.5, 0.1805], ["N", 0.6667, 0.8333, 0.1805], ["N", 0.5, 0.0, 0.1805], ["N", 0.6667, 0.3333, 0.1805], ["N", 0.8333, 0.6667, 0.1805], ["N", 0.8333, 0.1667, 0.1805], ["Ga", 0.0, 0.5, 0.2224], ["Ga", 0.1667, 0.8333, 0.2224], ["Ga", 0.0, 0.0, 0.2224], ["Ga", 0.1667, 0.3333, 0.2224], ["Ga", 0.3333, 0.6667, 0.2224], ["Ga", 0.3333, 0.1667, 0.2224], ["Ga", 0.5, 0.5, 0.2224], ["Ga", 0.6667, 0.8333, 0.2224], ["Ga", 0.5, 0.0, 0.2224], ["Ga", 0.6667, 0.3333, 0.2224], ["Ga", 0.8333, 0.6667, 0.2224], ["Ga", 0.8333, 0.1667, 0.2224], ["N", 0.1667, 0.6667, 0.2361], ["N", 0.3333, 1.0, 0.2361], ["N", 0.1667, 0.1667, 0.2361], ["N", 0.3333, 0.5, 0.2361], ["N", 0.5, 0.8333, 0.2361], ["N", 0.5, 0.3333, 0.2361], ["N", 0.6667, 0.6667, 0.2361], ["N", 0.8333, 1.0, 0.2361], ["N", 0.6667, 0.1667, 0.2361], ["N", 0.8333, 0.5, 0.2361], ["N", 0.0, 0.8333, 0.2361], ["N", 1.0, 0.3333, 0.2361], ["H", 0.3333, 1.0, 0.2579], ["H", 0.1667, 0.1667, 0.2579], ["H", 0.3333, 0.5, 0.2579], ["H", 0.5, 0.8333, 0.2579], ["H", 0.6667, 0.6667, 0.2579], ["H", 0.6667, 0.1667, 0.2579], ["H", 0.8333, 0.5, 0.2579], ["H", 0.0, 0.8333, 0.2579], ["H", 1.0, 0.3333, 0.2579], ["Pr", 0.3212, 0.8596, 0.6762], ["B", 0.8031, 0.4987, 0.767], ["O", 0.5091, 0.5101, 0.7317], ["O", 0.8569, 0.4857, 0.6709], ["O", 0.5463, 0.8844, 0.9189], ["O", 0.7318, 0.2261, 0.9194], ["B", 0.9336, 0.136, 0.6896], ["B", 0.9866, 0.046, 0.7786], ["O", 0.0535, 0.2241, 0.8569], ["B", 0.578, 0.4949, 0.7585], ["O", 0.0829, 0.4621, 0.7273], ["O", 0.0988, 0.9137, 0.8871], ["O", 0.6501, 0.121, 0.827], ["O", 0.5242, 0.0585, 0.6384], ["O", 0.3728, 0.7848, 0.8437], ["O", 0.9419, 0.702, 0.8777], ["O", 0.8326, 0.8224, 0.6955], ["O", 0.1992, 0.3322, 0.643], ["O", 0.7184, 0.1427, 0.7784], ["O", 0.5937, 0.7128, 0.8989], ["O", 0.3065, 0.343, 0.8399], ["O", 0.8554, 0.1406, 0.8879], ["O", 0.6309, 0.8391, 0.9617], ["B", 0.3372, 0.3434, 0.6427], ["O", 0.5644, 0.1941, 0.7397], ["O", 0.3464, 0.8282, 0.7972], ["B", 0.2527, 0.7739, 0.9513], ["O", 0.6349, 0.1152, 0.8775], ["B", 0.3043, 0.8529, 0.8541], ["B", 0.8504, 0.1687, 0.7729], ["O", 0.0767, 0.3883, 0.9184], ["Pr", 0.434, 0.06, 0.9137], ["O", 0.9439, 0.2817, 0.7586], ["O", 0.1588, 0.7876, 0.8495], ["O", 0.2283, 0.4759, 0.855], ["O", 0.5072, 0.3459, 0.7666], ["O", 0.6024, 0.2821, 0.8527], ["B", 0.512, 0.6628, 0.7855], ["O", 0.1875, 0.8356, 0.9637], ["O", 0.5216, 0.988, 0.9601], ["B", 0.9014, 0.8169, 0.949], ["B", 0.5781, 0.6112, 0.8795], ["O", 0.3379, 0.2234, 0.6386], ["B", 0.5688, 0.9019, 0.9488], ["O", 0.3693, 0.1894, 0.9605], ["O", 0.1549, 0.355, 0.9617], ["O", 0.0185, 0.4756, 0.9596], ["B", 0.503, 0.3176, 0.687], ["O", 0.2753, 0.3196, 0.739], ["B", 0.0771, 0.9158, 0.6512], ["O", 0.2043, 0.4661, 0.6845], ["O", 0.0018, 0.0663, 0.6966], ["B", 0.4567, 0.3145, 0.9474], ["O", 0.8737, 0.061, 0.7812], ["B", 0.0613, 0.4559, 0.8958], ["O", 0.3102, 0.6998, 0.9618], ["B", 0.0777, 0.8013, 0.8687], ["O", 0.6632, 0.924, 0.7297], ["B", 0.3917, 0.3897, 0.7228], ["O", 0.7464, 0.566, 0.6372], ["B", 0.9915, 0.5358, 0.6638], ["O", 0.4846, 0.5722, 0.8569], ["Pr", 0.7267, 0.5022, 0.9228], ["O", 0.0991, 0.5066, 0.7777], ["B", 0.2597, 0.9776, 0.7387], ["O", 0.6088, 0.7751, 0.6382], ["O", 0.7994, 0.0989, 0.6959], ["O", 0.8183, 0.1752, 0.9617], ["O", 0.676, 0.3117, 0.6378], ["O", 0.5715, 0.7614, 0.7647], ["B", 0.7352, 0.4529, 0.6552], ["O", 0.7222, 0.5474, 0.7525], ["B", 0.5016, 0.7555, 0.906], ["B", 0.6386, 0.1513, 0.7993], ["O", 0.7952, 0.7298, 0.8214], ["O", 0.3634, 0.6679, 0.9001], ["O", 0.0019, 0.2556, 0.6736], ["B", 0.9644, 0.2453, 0.8728], ["B", 0.6592, 0.1723, 0.6405], ["O", 0.3662, 0.9647, 0.8706], ["B", 0.3489, 0.4724, 0.852], ["O", 0.2678, 0.8, 0.9212], ["O", 0.0056, 0.968, 0.6375], ["B", 0.7478, 0.1608, 0.8953], ["O", 0.0651, 0.9022, 0.6803], ["B", 0.538, 0.2429, 0.7649], ["O", 0.4358, 0.6729, 0.8077], ["B", 0.9913, 0.4309, 0.752], ["B", 0.209, 0.1807, 0.7463], ["B", 0.6245, 0.1755, 0.8515], ["O", 0.1226, 0.5986, 0.8958], ["O", 0.6217, 0.4247, 0.6762], ["O", 0.5383, 0.5548, 0.7841], ["B", 0.1655, 0.3357, 0.8418], ["O", 0.5001, 0.3075, 0.9201], ["Pr", 0.6284, 0.6483, 0.6848], ["B", 0.1088, 0.423, 0.7947], ["O", 0.7809, 0.47, 0.7953], ["B", 0.7587, 0.2405, 0.9494], ["O", 0.8854, 0.7964, 0.9189], ["O", 0.8386, 0.6859, 0.9617], ["O", 0.0407, 0.5268, 0.638], ["B", 0.5419, 0.1457, 0.7126], ["O", 0.1155, 0.3382, 0.8117], ["O", 0.4477, 0.475, 0.64], ["O", 0.0927, 0.5996, 0.6861], ["B", 0.9617, 0.9274, 0.6916], ["O", 0.9763, 0.9233, 0.7905], ["O", 0.3673, 0.7303, 0.6366], ["B", 0.5582, 0.8576, 0.7495], ["O", 0.659, 0.5533, 0.8803], ["O", 0.2621, 0.9032, 0.7167], ["O", 0.5209, 0.4483, 0.9595], ["B", 0.3592, 0.8825, 0.771], ["B", 0.3873, 0.7612, 0.8159], ["O", 0.5704, 0.0445, 0.7032], ["O", 0.7086, 0.3223, 0.9613], ["O", 0.3983, 0.3456, 0.6952], ["B", 0.1359, 0.3516, 0.6679], ["B", 0.8813, 0.8252, 0.8062], ["O", 0.104, 0.1379, 0.7656], ["O", 0.9641, 0.9426, 0.9609], ["B", 0.6796, 0.0211, 0.7101], ["O", 0.4826, 0.7582, 0.68], ["O", 0.2472, 0.094, 0.7341], ["O", 0.9737, 0.3772, 0.8741], ["B", 0.2532, 0.6865, 0.9056], ["O", 0.5396, 0.1847, 0.791], ["O", 0.1616, 0.869, 0.6387], ["O", 0.2832, 0.9467, 0.766], ["B", 0.9679, 0.8111, 0.8968], ["Pr", 0.6183, 0.4614, 0.8261], ["O", 0.7733, 0.1591, 0.6377], ["O", 0.4507, 0.8838, 0.7508], ["B", 0.0841, 0.408, 0.948], ["B", 0.1225, 0.5079, 0.7012], ["O", 0.4855, 0.1875, 0.6913], ["B", 0.4871, 0.7545, 0.651], ["O", 0.8933, 0.4762, 0.7503]]}, "structure_after_r2scan": {"lattice_angstrom": [[9.567, 5.524, 0.0], [-9.567, 5.524, 0.0], [0.0, 0.0, 46.721]], "sites_fractional": [["Ga", 0.9988, 0.5012, 0.6001], ["Ga", 0.1607, 0.835, 0.6002], ["Ga", 0.9958, 0.9936, 0.5999], ["Ga", 0.1632, 0.3326, 0.6001], ["Ga", 0.3325, 0.6729, 0.5995], ["Ga", 0.3325, 0.1718, 0.601], ["Ga", 0.5015, 0.5037, 0.6026], ["Ga", 0.6583, 0.829, 0.601], ["Ga", 0.498, 0.0033, 0.5993], ["Ga", 0.6646, 0.3349, 0.5979], ["Ga", 0.819, 0.6505, 0.6023], ["Ga", 0.8256, 0.1648, 0.6005], ["N", 0.1652, 0.6703, 0.5867], ["N", 0.3297, 0.0034, 0.5874], ["N", 0.1621, 0.1658, 0.5869], ["N", 0.3301, 0.5017, 0.5877], ["N", 0.4999, 0.8388, 0.5856], ["N", 0.499, 0.3377, 0.5867], ["N", 0.6631, 0.6661, 0.5871], ["N", 0.8286, 0.9976, 0.5884], ["N", 0.6631, 0.1678, 0.5846], ["N", 0.8333, 0.497, 0.5858], ["N", 0.9883, 0.8217, 0.5869], ["N", 0.9972, 0.3312, 0.588], ["Ga", 0.1667, 0.6676, 0.545], ["Ga", 0.3331, 0.0008, 0.5452], ["Ga", 0.1662, 0.1665, 0.545], ["Ga", 0.3335, 0.5004, 0.5454], ["Ga", 0.5007, 0.8346, 0.5445], ["Ga", 0.4998, 0.3343, 0.545], ["Ga", 0.6664, 0.6663, 0.5454], ["Ga", 0.8322, 0.9993, 0.5457], ["Ga", 0.6661, 0.1667, 0.544], ["Ga", 0.8337, 0.5004, 0.5445], ["Ga", 0.9978, 0.8307, 0.5453], ["Ga", 0.9996, 0.333, 0.5453], ["N", 0.0, 0.5, 0.5313], ["N", 0.1667, 0.8333, 0.5313], ["N", 0.0, 0.0, 0.5313], ["N", 0.1667, 0.3333, 0.5313], ["N", 0.3333, 0.6667, 0.5313], ["N", 0.3333, 0.1667, 0.5313], ["N", 0.5, 0.5, 0.5313], ["N", 0.6667, 0.8333, 0.5313], ["N", 0.5, 0.0, 0.5313], ["N", 0.6667, 0.3333, 0.5313], ["N", 0.8333, 0.6667, 0.5313], ["N", 0.8333, 0.1667, 0.5313], ["Ga", 0.0, 0.5, 0.4894], ["Ga", 0.1667, 0.8333, 0.4894], ["Ga", 0.0, 0.0, 0.4894], ["Ga", 0.1667, 0.3333, 0.4894], ["Ga", 0.3333, 0.6667, 0.4894], ["Ga", 0.3333, 0.1667, 0.4894], ["Ga", 0.5, 0.5, 0.4894], ["Ga", 0.6667, 0.8333, 0.4894], ["Ga", 0.5, 0.0, 0.4894], ["Ga", 0.6667, 0.3333, 0.4894], ["Ga", 0.8333, 0.6667, 0.4894], ["Ga", 0.8333, 0.1667, 0.4894], ["N", 0.1667, 0.6667, 0.4757], ["N", 0.3333, 1.0, 0.4757], ["N", 0.1667, 0.1667, 0.4757], ["N", 0.3333, 0.5, 0.4757], ["N", 0.5, 0.8333, 0.4757], ["N", 0.5, 0.3333, 0.4757], ["N", 0.6667, 0.6667, 0.4757], ["N", 0.8333, 1.0, 0.4757], ["N", 0.6667, 0.1667, 0.4757], ["N", 0.8333, 0.5, 0.4757], ["N", 0.0, 0.8333, 0.4757], ["N", 1.0, 0.3333, 0.4757], ["Ga", 0.1667, 0.6667, 0.4338], ["Ga", 0.3333, 1.0, 0.4338], ["Ga", 0.1667, 0.1667, 0.4338], ["Ga", 0.3333, 0.5, 0.4338], ["Ga", 0.5, 0.8333, 0.4338], ["Ga", 0.5, 0.3333, 0.4338], ["Ga", 0.6667, 0.6667, 0.4338], ["Ga", 0.8333, 1.0, 0.4338], ["Ga", 0.6667, 0.1667, 0.4338], ["Ga", 0.8333, 0.5, 0.4338], ["Ga", 0.0, 0.8333, 0.4338], ["Ga", 1.0, 0.3333, 0.4338], ["N", 0.0, 0.5, 0.4201], ["N", 0.1667, 0.8333, 0.4201], ["N", 0.0, 0.0, 0.4201], ["N", 0.1667, 0.3333, 0.4201], ["N", 0.3333, 0.6667, 0.4201], ["N", 0.3333, 0.1667, 0.4201], ["N", 0.5, 0.5, 0.4201], ["N", 0.6667, 0.8333, 0.4201], ["N", 0.5, 0.0, 0.4201], ["N", 0.6667, 0.3333, 0.4201], ["N", 0.8333, 0.6667, 0.4201], ["N", 0.8333, 0.1667, 0.4201], ["Ga", 0.0, 0.5, 0.3782], ["Ga", 0.1667, 0.8333, 0.3782], ["Ga", 0.0, 0.0, 0.3782], ["Ga", 0.1667, 0.3333, 0.3782], ["Ga", 0.3333, 0.6667, 0.3782], ["Ga", 0.3333, 0.1667, 0.3782], ["Ga", 0.5, 0.5, 0.3782], ["Ga", 0.6667, 0.8333, 0.3782], ["Ga", 0.5, 0.0, 0.3782], ["Ga", 0.6667, 0.3333, 0.3782], ["Ga", 0.8333, 0.6667, 0.3782], ["Ga", 0.8333, 0.1667, 0.3782], ["N", 0.1667, 0.6667, 0.3645], ["N", 0.3333, 1.0, 0.3645], ["N", 0.1667, 0.1667, 0.3645], ["N", 0.3333, 0.5, 0.3645], ["N", 0.5, 0.8333, 0.3645], ["N", 0.5, 0.3333, 0.3645], ["N", 0.6667, 0.6667, 0.3645], ["N", 0.8333, 1.0, 0.3645], ["N", 0.6667, 0.1667, 0.3645], ["N", 0.8333, 0.5, 0.3645], ["N", 0.0, 0.8333, 0.3645], ["N", 1.0, 0.3333, 0.3645], ["H", 0.3333, 1.0, 0.3427], ["H", 0.1667, 0.1667, 0.3427], ["H", 0.3333, 0.5, 0.3427], ["H", 0.5, 0.8333, 0.3427], ["H", 0.6667, 0.6667, 0.3427], ["H", 0.6667, 0.1667, 0.3427], ["H", 0.8333, 0.5, 0.3427], ["H", 0.0, 0.8333, 0.3427], ["H", 1.0, 0.3333, 0.3427], ["Ga", 0.0056, 0.498, 0.9989], ["Ga", 0.1702, 0.8315, 0.0025], ["Ga", 0.0012, 0.9947, 0.9985], ["Ga", 0.1665, 0.3361, 0.9988], ["Ga", 0.3331, 0.6678, 0.0005], ["Ga", 0.3387, 0.1686, 0.9996], ["Ga", 0.505, 0.4949, 0.9985], ["Ga", 0.6651, 0.8351, 0.0002], ["Ga", 0.5045, 0.9995, 0.0001], ["Ga", 0.6742, 0.3316, 0.0012], ["Ga", 0.838, 0.6697, 0.0013], ["Ga", 0.8359, 0.1671, 0.0005], ["N", 0.1659, 0.6625, 0.0152], ["N", 0.339, 0.0031, 0.0136], ["N", 0.168, 0.1667, 0.0114], ["N", 0.34, 0.501, 0.0121], ["N", 0.4993, 0.8328, 0.0148], ["N", 0.5067, 0.3326, 0.0142], ["N", 0.6672, 0.6668, 0.0125], ["N", 0.8371, 0.9996, 0.0129], ["N", 0.6684, 0.164, 0.0147], ["N", 0.8394, 0.5027, 0.0132], ["N", 0.0043, 0.8336, 0.0148], ["N", 0.0009, 0.3321, 0.0146], ["Ga", 0.166, 0.6653, 0.056], ["Ga", 0.335, 0.0011, 0.0554], ["Ga", 0.1664, 0.1667, 0.0544], ["Ga", 0.3345, 0.5003, 0.0546], ["Ga", 0.4996, 0.8334, 0.0558], ["Ga", 0.5009, 0.3334, 0.0556], ["Ga", 0.6659, 0.6664, 0.0549], ["Ga", 0.8342, 0.0003, 0.055], ["Ga", 0.6666, 0.166, 0.0559], ["Ga", 0.8351, 0.5006, 0.0552], ["Ga", 0.0006, 0.8338, 0.056], ["Ga", 0.0002, 0.3335, 0.0556], ["N", 0.0, 0.5, 0.0693], ["N", 0.1667, 0.8333, 0.0693], ["N", 0.0, 0.0, 0.0693], ["N", 0.1667, 0.3333, 0.0693], ["N", 0.3333, 0.6667, 0.0693], ["N", 0.3333, 0.1667, 0.0693], ["N", 0.5, 0.5, 0.0693], ["N", 0.6667, 0.8333, 0.0693], ["N", 0.5, 0.0, 0.0693], ["N", 0.6667, 0.3333, 0.0693], ["N", 0.8333, 0.6667, 0.0693], ["N", 0.8333, 0.1667, 0.0693], ["Ga", 0.0, 0.5, 0.1112], ["Ga", 0.1667, 0.8333, 0.1112], ["Ga", 0.0, 0.0, 0.1112], ["Ga", 0.1667, 0.3333, 0.1112], ["Ga", 0.3333, 0.6667, 0.1112], ["Ga", 0.3333, 0.1667, 0.1112], ["Ga", 0.5, 0.5, 0.1112], ["Ga", 0.6667, 0.8333, 0.1112], ["Ga", 0.5, 0.0, 0.1112], ["Ga", 0.6667, 0.3333, 0.1112], ["Ga", 0.8333, 0.6667, 0.1112], ["Ga", 0.8333, 0.1667, 0.1112], ["N", 0.1667, 0.6667, 0.1249], ["N", 0.3333, 1.0, 0.1249], ["N", 0.1667, 0.1667, 0.1249], ["N", 0.3333, 0.5, 0.1249], ["N", 0.5, 0.8333, 0.1249], ["N", 0.5, 0.3333, 0.1249], ["N", 0.6667, 0.6667, 0.1249], ["N", 0.8333, 1.0, 0.1249], ["N", 0.6667, 0.1667, 0.1249], ["N", 0.8333, 0.5, 0.1249], ["N", 0.0, 0.8333, 0.1249], ["N", 1.0, 0.3333, 0.1249], ["Ga", 0.1667, 0.6667, 0.1668], ["Ga", 0.3333, 1.0, 0.1668], ["Ga", 0.1667, 0.1667, 0.1668], ["Ga", 0.3333, 0.5, 0.1668], ["Ga", 0.5, 0.8333, 0.1668], ["Ga", 0.5, 0.3333, 0.1668], ["Ga", 0.6667, 0.6667, 0.1668], ["Ga", 0.8333, 1.0, 0.1668], ["Ga", 0.6667, 0.1667, 0.1668], ["Ga", 0.8333, 0.5, 0.1668], ["Ga", 0.0, 0.8333, 0.1668], ["Ga", 1.0, 0.3333, 0.1668], ["N", 0.0, 0.5, 0.1805], ["N", 0.1667, 0.8333, 0.1805], ["N", 0.0, 0.0, 0.1805], ["N", 0.1667, 0.3333, 0.1805], ["N", 0.3333, 0.6667, 0.1805], ["N", 0.3333, 0.1667, 0.1805], ["N", 0.5, 0.5, 0.1805], ["N", 0.6667, 0.8333, 0.1805], ["N", 0.5, 0.0, 0.1805], ["N", 0.6667, 0.3333, 0.1805], ["N", 0.8333, 0.6667, 0.1805], ["N", 0.8333, 0.1667, 0.1805], ["Ga", 0.0, 0.5, 0.2224], ["Ga", 0.1667, 0.8333, 0.2224], ["Ga", 0.0, 0.0, 0.2224], ["Ga", 0.1667, 0.3333, 0.2224], ["Ga", 0.3333, 0.6667, 0.2224], ["Ga", 0.3333, 0.1667, 0.2224], ["Ga", 0.5, 0.5, 0.2224], ["Ga", 0.6667, 0.8333, 0.2224], ["Ga", 0.5, 0.0, 0.2224], ["Ga", 0.6667, 0.3333, 0.2224], ["Ga", 0.8333, 0.6667, 0.2224], ["Ga", 0.8333, 0.1667, 0.2224], ["N", 0.1667, 0.6667, 0.2361], ["N", 0.3333, 1.0, 0.2361], ["N", 0.1667, 0.1667, 0.2361], ["N", 0.3333, 0.5, 0.2361], ["N", 0.5, 0.8333, 0.2361], ["N", 0.5, 0.3333, 0.2361], ["N", 0.6667, 0.6667, 0.2361], ["N", 0.8333, 1.0, 0.2361], ["N", 0.6667, 0.1667, 0.2361], ["N", 0.8333, 0.5, 0.2361], ["N", 0.0, 0.8333, 0.2361], ["N", 1.0, 0.3333, 0.2361], ["H", 0.3333, 1.0, 0.2579], ["H", 0.1667, 0.1667, 0.2579], ["H", 0.3333, 0.5, 0.2579], ["H", 0.5, 0.8333, 0.2579], ["H", 0.6667, 0.6667, 0.2579], ["H", 0.6667, 0.1667, 0.2579], ["H", 0.8333, 0.5, 0.2579], ["H", 0.0, 0.8333, 0.2579], ["H", 1.0, 0.3333, 0.2579], ["Pr", 0.3337, 0.8792, 0.6751], ["B", 0.7963, 0.517, 0.7633], ["O", 0.4814, 0.4773, 0.7286], ["O", 0.8426, 0.485, 0.6712], ["O", 0.5769, 0.9102, 0.9184], ["O", 0.7894, 0.2856, 0.9196], ["B", 0.928, 0.1322, 0.6906], ["B", 0.9933, 0.0215, 0.7854], ["O", 0.0791, 0.2677, 0.8526], ["B", 0.5604, 0.4771, 0.7552], ["O", 0.0999, 0.4986, 0.7293], ["O", 0.1735, 0.9402, 0.8918], ["O", 0.6746, 0.1492, 0.8292], ["O", 0.5229, 0.0537, 0.6388], ["O", 0.4182, 0.8202, 0.8369], ["O", 0.9934, 0.7871, 0.8686], ["O", 0.8168, 0.8132, 0.6934], ["O", 0.1937, 0.3334, 0.6442], ["O", 0.7291, 0.1259, 0.7816], ["O", 0.6226, 0.7328, 0.8994], ["O", 0.3357, 0.3815, 0.8361], ["O", 0.8795, 0.1836, 0.8838], ["O", 0.6425, 0.8516, 0.962], ["B", 0.3315, 0.3437, 0.6439], ["O", 0.5855, 0.206, 0.7388], ["O", 0.3038, 0.7687, 0.793], ["B", 0.2669, 0.7803, 0.9521], ["O", 0.6633, 0.182, 0.88], ["B", 0.3548, 0.8836, 0.851], ["B", 0.8598, 0.1428, 0.7808], ["O", 0.107, 0.4315, 0.9174], ["Pr", 0.4414, 0.0695, 0.9142], ["O", 0.9673, 0.2663, 0.7726], ["O", 0.2146, 0.8447, 0.8452], ["O", 0.2578, 0.5173, 0.8507], ["O", 0.5014, 0.3331, 0.7661], ["O", 0.5676, 0.2749, 0.8485], ["B", 0.4973, 0.6487, 0.7791], ["O", 0.1942, 0.8352, 0.964], ["O", 0.5296, 0.9968, 0.9599], ["B", 0.9339, 0.8192, 0.9485], ["B", 0.6031, 0.6293, 0.8799], ["O", 0.3338, 0.2246, 0.6386], ["B", 0.5861, 0.9185, 0.9485], ["O", 0.3737, 0.1945, 0.9605], ["O", 0.1613, 0.3691, 0.961], ["O", 0.0216, 0.4852, 0.9596], ["B", 0.4833, 0.3018, 0.6859], ["O", 0.2509, 0.286, 0.7382], ["B", 0.0724, 0.9124, 0.6519], ["O", 0.1974, 0.4703, 0.6856], ["O", 0.9907, 0.0566, 0.6968], ["B", 0.4638, 0.3194, 0.9476], ["O", 0.8737, 0.0278, 0.7866], ["B", 0.0913, 0.4959, 0.894], ["O", 0.3182, 0.7008, 0.9625], ["B", 0.1386, 0.8607, 0.8653], ["O", 0.6611, 0.9291, 0.7324], ["B", 0.3621, 0.358, 0.7208], ["O", 0.7275, 0.5538, 0.6361], ["B", 0.9774, 0.533, 0.6639], ["O", 0.5103, 0.5977, 0.8572], ["Pr", 0.7339, 0.5083, 0.9246], ["O", 0.0743, 0.5066, 0.7783], ["B", 0.2453, 0.9515, 0.7387], ["O", 0.602, 0.7717, 0.6387], ["O", 0.7961, 0.1004, 0.6976], ["O", 0.827, 0.1852, 0.9616], ["O", 0.6676, 0.3056, 0.6383], ["O", 0.5135, 0.7203, 0.7541], ["B", 0.7203, 0.4462, 0.6552], ["O", 0.7035, 0.5391, 0.7465], ["B", 0.534, 0.7823, 0.905], ["B", 0.6527, 0.1532, 0.8005], ["O", 0.7728, 0.7148, 0.8232], ["O", 0.396, 0.6993, 0.8977], ["O", 0.0004, 0.2556, 0.676], ["B", 0.9913, 0.2878, 0.8691], ["B", 0.6571, 0.1697, 0.6408], ["O", 0.423, 0.9757, 0.8712], ["B", 0.3741, 0.507, 0.8497], ["O", 0.2994, 0.8202, 0.923], ["O", 0.0016, 0.9651, 0.6379], ["B", 0.7833, 0.2151, 0.8942], ["O", 0.0531, 0.8923, 0.6806], ["B", 0.5478, 0.241, 0.7647], ["O", 0.4586, 0.6818, 0.8043], ["B", 0.0227, 0.5128, 0.752], ["B", 0.1933, 0.149, 0.747], ["B", 0.6282, 0.1991, 0.8515], ["O", 0.1579, 0.6392, 0.8929], ["O", 0.6023, 0.4128, 0.6761], ["O", 0.5319, 0.5471, 0.7792], ["B", 0.1898, 0.3785, 0.8357], ["O", 0.5099, 0.3124, 0.9208], ["Pr", 0.6096, 0.6355, 0.6857], ["B", 0.0671, 0.3853, 0.7872], ["O", 0.7692, 0.4794, 0.7905], ["B", 0.7846, 0.2669, 0.9496], ["O", 0.9458, 0.795, 0.919], ["O", 0.8486, 0.6896, 0.9613], ["O", 0.0254, 0.5204, 0.6382], ["B", 0.545, 0.1466, 0.713], ["O", 0.1483, 0.3766, 0.807], ["O", 0.4413, 0.4763, 0.6411], ["O", 0.0787, 0.5991, 0.6856], ["B", 0.9474, 0.9173, 0.6909], ["O", 0.9924, 0.914, 0.8019], ["O", 0.362, 0.7314, 0.6372], ["B", 0.5429, 0.8534, 0.7489], ["O", 0.6759, 0.5627, 0.8813], ["O", 0.2565, 0.876, 0.7177], ["O", 0.529, 0.4534, 0.9598], ["B", 0.342, 0.8649, 0.7723], ["B", 0.3907, 0.7531, 0.8116], ["O", 0.566, 0.0402, 0.7037], ["O", 0.7184, 0.3325, 0.9622], ["O", 0.368, 0.3172, 0.6926], ["B", 0.1311, 0.3539, 0.6692], ["B", 0.8812, 0.8123, 0.8137], ["O", 0.1046, 0.1057, 0.7697], ["O", 0.9879, 0.9451, 0.9602], ["B", 0.6774, 0.0211, 0.7119], ["O", 0.4778, 0.7605, 0.6805], ["O", 0.2268, 0.0634, 0.7325], ["O", 0.0043, 0.4204, 0.8723], ["B", 0.2875, 0.719, 0.9041], ["O", 0.5519, 0.18, 0.79], ["O", 0.1629, 0.8723, 0.6395], ["O", 0.2632, 0.9258, 0.7668], ["B", 0.029, 0.8447, 0.8961], ["Pr", 0.5961, 0.4615, 0.824], ["O", 0.7727, 0.1599, 0.638], ["O", 0.4656, 0.9109, 0.7571], ["B", 0.0978, 0.4297, 0.9471], ["B", 0.1216, 0.5215, 0.7012], ["O", 0.4745, 0.1766, 0.6924], ["B", 0.4818, 0.7544, 0.6516], ["O", 0.9111, 0.5286, 0.7471]]}, "definitions": "The barrier for holes is the channel's valence edge less the insulator's, and that for electrons is the insulator's conduction edge less the channel's. By our own rule, the glass's valence edge passes over one filled level for every 20 anions, which in oxides usually puts it 0.2 to 0.7 eV under the highest, and with nitrogen can put it further. Its conduction edge passes over up to as many empty levels that are spread over fewer than ten atoms.", "run_times": ["r²SCAN and HSE06 on the channel's crystal in our DFT code (4 atoms): 11 s on 16 vCPUs (Intel Xeon).", "melt, quench and vibrations of the glass with PET-MAD, 6 runs (125 atoms): 2,729 to 3,702 s each on 4 vCPUs (AMD EPYC).", "r²SCAN relaxation of the glass in our DFT code, 6 runs (125 atoms): 337 to 1,354 s each on 16 vCPUs (Intel Xeon).", "levels of the glass in our DFT code, once with HSE06 and twice with dielectric-dependent PBE0, 6 runs (125 atoms): 328 to 942 s each on 16 vCPUs (Intel Xeon).", "melt and quench of the insulator on the channel with PET-MAD, 10 runs (307 atoms): 874 to 2,074 s each on 16 vCPUs (AMD EPYC, Intel Xeon).", "r²SCAN relaxation of the stack in our DFT code, 10 runs (397 atoms): 694 to 1,571 s each on 16 vCPUs (Intel Xeon)."]}